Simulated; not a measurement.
{"formula": "PaIrPO", "space_group": "P4/nmm", "property": "band gap", "method": {"name": "HSE06, without phonons or spin–orbit coupling, but for the values that name the coupling", "program": "dft", "known_error": "In our tests HSE06 closed several narrow gaps, of up to 0.3 eV, and an optical one of 0.75 eV. A zero can also be false where the real crystal has a lower symmetry."}, "notes": ["The calculation keeps the crystal's symmetry, so it could miss a gap that needs orbitals or charges to order, or atoms to pair.", "The remaining notes are on the crystal's structure and ground state.", "Few compounds of Pa have been made, so a missing competing phase is likelier than usual.", "DFT can miss strong correlation in the 5f bands of protactinium, so the real states at the Fermi level may be quite different."], "values": {"band_gap_eV": 0.0, "band_gap_with_spin_orbit_eV": 0.0}, "structure": {"origin_choice": 2, "cell": {"a": 3.86, "c": 8.009}, "sites": [["Pa", "2c", 0.25, 0.25, 0.3297], ["Ir", "2a", 0.75, 0.25, 0], ["P", "2c", 0.25, 0.25, 0.8228], ["O", "2b", 0.75, 0.25, 0.5]], "relaxed_in": "r²SCAN", "starting_structure": "a calculated one from the Alexandria database"}, "ground_state": {"method": "r²SCAN", "program": "dft", "energy_above_hull_meV_per_atom": 12, "band_gap_eV": 0.0, "band_gap_with_spin_orbit_eV": 0.0, "magnetic_order": "none"}, "notes_on_the_results": {"notes": ["When HSE06 is made self-consistent with spin–orbit coupling, there is still no gap."]}, "run_times": {"this_property": ["HSE06 single point with band energies (8 atoms, 128 k-points, bands at 4 k-points): 65 s on 16 vCPUs (Intel Xeon).", "HSE06 single point (8 atoms, 128 k-points): 43 s on 16 vCPUs (Intel Xeon).", "r²SCAN+SOC single point with band energies (8 atoms, 216 k-points, with a search for the band edges over many further k-points): 15 s on 16 vCPUs (Intel Xeon).", "HSE06+SOC single point (8 atoms, 128 k-points): 98 s on 16 vCPUs (AMD EPYC).", "Together these used 59 vCPU-minutes."]}}